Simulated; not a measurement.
{"formula": "Ca6GeO8", "space_group": "Fm-3m", "property": "lattice thermal conductivity", "of": {"temperature_K": 600}, "method": {"name": "the phonons' Boltzmann equation with three-phonon, four-phonon and isotope scattering, and wave-like tunnelling between branches, on forces from r²SCAN", "program": "The DFT code, phono3py 4.13 and FourPhonon 1.3, with our own scripts for the force constants", "known_error": "In our test of r²SCAN near 300 K on 7 crystals with such strongly damped phonons, it was typically a factor of 1.4 from the measured value, and mostly too low."}, "notes": ["The crystal is taken as perfectly ordered, and any mixing of its elements on one kind of site, as in a solid solution, would usually lower the conductivity, and greatly if their masses differ widely.", "The conductivity is a mean over directions, for the perfect lattice as it is at 0 K, whether or not that survives to this temperature.", "The force constants were fitted to the forces in 42 randomly displaced supercells, with Born charges found by perturbation theory with r²SCAN.", "The strongest bonds set the cubic forces' share, which says little of a loosely held atom.", "The carriers' medians are weighted by the heat that each mode carries, and that of the free path needn't be the product of the other two. These medians follow whichever modes still carry the heat, so more scattering can raise them.", "Branches are counted from the lowest at each wavevector.", "The phonons' mesh has 729 wavevectors, and a listed mode's share of the heat is that of all its equivalent wavevectors together. The modes nearest Γ also stand for the longer waves that the mesh misses, so their shares, and those of the lowest frequencies, depend on the mesh.", "Tunnelling between branches is in the conductivity, and is left out of the shares of the heat and of the medians.", "The grains' walls are taken to scatter every phonon.", "An element's sites are numbered in the order in which the structure lists them.", "Wavevectors q are in the reciprocal axes of the conventional cell.", "The remaining notes are on the crystal's structure and ground state.", "The gap in r²SCAN is typically 20 to 30% too narrow, by our tests."], "caution": "Some of these results are doubtful; see the notes after them.", "values": {"conductivity_W_per_m_K": 4.4, "isotopically_pure_conductivity_W_per_m_K": 4.4, "conductivity_in_100_nm_grains_W_per_m_K": 3.3, "frequency_below_which_heat_is_carried_in_100_nm_grains_cm-1": {"50%": 99, "90%": 272}, "percent_of_heat_by_the_lowest_three_branches_in_100_nm_grains": 72, "lattice_thermal_diffusivity_mm2_per_s": 1.5, "isochoric_heat_capacity_MJ_per_m3_K": 2.83, "heat_carriers": {"median_free_path_nm": 22, "median_speed_km_per_s": 4.3, "median_lifetime_ps": 4.7, "percent_of_heat_capacity_that_carries_half_the_heat": 0.51}, "frequency_below_which_heat_is_carried_cm-1": {"50%": 78, "90%": 229}, "percent_of_heat_by_frequency_cm-1": {"0 to 50": 18, "50 to 100": 45, "100 to 150": 17, "150 to 200": 7, "200 to 250": 4, "250 to 300": 3, "300 to 350": 2, "over 350": 4}, "percent_of_heat_by_branch": {"1": 30, "2": 25, "3": 25, "4": 1, "5": 1, "6": 3, "7 to 45": 15}, "modes_that_carry_the_most_heat": [{"branch": 3, "at": "q = (1/9, 1/9, 1/9)", "equivalent_wavevectors": 8, "frequency_cm-1": 53, "speed_km_per_s": 7.7, "lifetime_ps": 16, "percent_of_heat": 10.0}, {"branch": 1, "at": "q = (2/9, 0, 0)", "equivalent_wavevectors": 6, "frequency_cm-1": 35, "speed_km_per_s": 4.4, "lifetime_ps": 37, "percent_of_heat": 5.3}, {"branch": 2, "at": "q = (2/9, 0, 0)", "equivalent_wavevectors": 6, "frequency_cm-1": 35, "speed_km_per_s": 4.4, "lifetime_ps": 37, "percent_of_heat": 5.3}, {"branch": 1, "at": "q = (2/9, 2/9, 0)", "equivalent_wavevectors": 12, "frequency_cm-1": 50, "speed_km_per_s": 4.5, "lifetime_ps": 20, "percent_of_heat": 5.0}, {"branch": 2, "at": "q = (1/9, 1/9, 1/9)", "equivalent_wavevectors": 8, "frequency_cm-1": 32, "speed_km_per_s": 4.5, "lifetime_ps": 16, "percent_of_heat": 3.6}, {"branch": 1, "at": "q = (1/9, 1/9, 1/9)", "equivalent_wavevectors": 8, "frequency_cm-1": 32, "speed_km_per_s": 4.5, "lifetime_ps": 16, "percent_of_heat": 3.6}, {"branch": 3, "at": "q = (2/9, 2/9, 0)", "equivalent_wavevectors": 12, "frequency_cm-1": 85, "speed_km_per_s": 7.2, "lifetime_ps": 5.3, "percent_of_heat": 3.4}, {"branch": 3, "at": "q = (1/3, 1/9, 1/9)", "equivalent_wavevectors": 24, "frequency_cm-1": 99, "speed_km_per_s": 7.0, "lifetime_ps": 2.9, "percent_of_heat": 3.2}], "heat_capacity_weighted_anharmonic_linewidth_percent_of_frequency": 4.6, "cubic_forces_at_classical_thermal_displacements_percent_of_harmonic": 22, "four_phonon_percent_of_heat_carrying_phonons_scattering": 7, "tunnelling_percent_of_conductivity": 16}, "structure": {"cell": {"a": 9.4}, "sites": [["Ca", "24d", 0, 0.25, 0.25], ["Ge", "4a", 0, 0, 0], ["O", "8c", 0.25, 0.25, 0.25], ["O", "24e", 0.2092, 0, 0]], "relaxed_in": "r²SCAN", "starting_structure": "a calculated one from the Alexandria database"}, "ground_state": {"method": "r²SCAN", "program": "dft", "energy_above_hull_meV_per_atom": 71, "magnetic_order": "none"}, "notes_on_the_results": {"notes": ["The conductivity would be 7% higher without four-phonon scattering, and unchanged in the relaxation-time approximation.", "Our own correction for the longest sound waves, which phono3py's mesh samples poorly, gives 13% of the conductivity.", "Tunnelling isn't calculated again for the mean values without four-phonon scattering, with one isotope of each element and in grains, but is held at 0.69 W/(m K).", "By the fitted force constants, the lowest optical mode at Γ is 135 cm⁻¹, with 98% of its kinetic energy on Ca; and the lowest mode of the waves that double the cell, at L, is 108 cm⁻¹, moving the atoms mostly across the wavevector, with 57% of its kinetic energy on Ca, 23% on Ge and 21% on O (17% on O2).", "At 600 K its phonons are strongly damped. Heat then also shifts their frequencies, which is left out, and can change the value by a third or more.", "A separate calculation of its harmonic spectrum, by frozen waves, found no imaginary mode at its own wavevectors."]}, "run_times": {"this_property": ["Drawing of randomly displaced supercells: 1 s on 4 vCPUs (AMD EPYC).", "r²SCAN single point, 16 runs: from 13 s (45 atoms, 4 k-points) to 26 s (45 atoms, 2×2×2 k-mesh) on 4 vCPUs (AMD EPYC), summing to 5.5 min.", "r²SCAN single point, 30 runs: from 10 s (75 atoms, 4 k-points) to 26 s (75 atoms, 12 k-points) on 16 vCPUs, summing to 7.5 min.", "r²SCAN DFPT permittivity and Born charges with their ground state (15 atoms, 4×4×4 k-mesh, further k-points of its own for the field's response): 16 s on 16 vCPUs (AMD EPYC).", "phono3py and FourPhonon, phonon Boltzmann transport with three-phonon scattering and randomly sampled four-phonon processes, after a fit of force constants to given forces (15 atoms, 729 three-phonon q-points): 2.3 min on 16 vCPUs (AMD EPYC).", "Together these used 3.1 vCPU-hours."]}}